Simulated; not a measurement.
{"subject": "Segregation of In to the coincidence interface of Mo(110) with O-terminated α-quartz SiO2(0001)", "series": ["Guests at the coincidence interface of Mo(110) with O-terminated α-quartz SiO2(0001), in which the guest changes", "In at the interfaces of Mo (bcc), in which the other material or the faces that meet changes"], "method": "Plane-wave PAW r²SCAN, at a cutoff of 540 eV, with no spin–orbit coupling, zero-point energy or entropy. The periodic cell has 203 sites and one guest for every 1.19 nm² of the interface, 9.5 Å from its images. Its size is fixed, and its second interface, whose atoms are held, is 12.6 Å away across the Mo. The learned potential PET-MAD proposed forms at the interface from 48 starts. r²SCAN relaxed 8 of those forms, mostly the likeliest to be lowest. The perfect crystal, in a cell of 128 sites, was searched likewise. The starts had the guest both on sites and in holes, and an atom that it replaces goes to the perfect crystal. A guest beside a vacancy wasn't tried, and a large one may lie lower there. Nor was it tried on the sites of the SiO2 or inside that, where it may lie lower. Relaxations ran to 0.015 eV/Å, looser than the program's default, on 3 k-points with a Gaussian smearing of 0.25 eV. Each energy is a single point on 20 k-points, at a smearing of 0.15 eV, with a search for lower electronic states, extrapolated to no smearing. In those the program solves a few k-points and interpolates to the rest, which isn't its default, and the search's trials take a coarser mesh. The other cells' meshes are about as dense. The other methods are such single points on r²SCAN's lowest structures, scaled to their own volume of Mo: PBEsol (510 eV, lengths × 0.9932) and RPBE (510 eV, lengths × 1.008). Neighbours are an element's atoms up to 1.25 times as far as its nearest. A segregation energy is a form's energy less that of the guest's lowest form in the perfect crystal, so a negative one means that the interface binds it. Whether the guest would dissolve or precipitate isn't tested.", "known_errors": "In our tests on 6 cases at interfaces, twice the area moved the lowest segregation energy by 0.04 eV on average (8% of the mean size, and at most 0.11 eV), and the change in the work of separation by 0.07 eV on average (8% of the mean size, and at most 0.18 eV). Harder searches on other potentials found a form over 0.05 eV lower, in the bulk or at the interface, in none of 20 random cases, and on the faces in 4 of 20. None of those tests had a compound wire or SiO2. ", "lab_check": "Too few measurements could be compared to pass or fail our segregation energies at interfaces. Against the only one, a loosely measured enthalpy at Al's interface with Al₂O₃, r²SCAN bound the guest too weakly, by 57% of the measured size.", "clean_interface": {"method": "r²SCAN", "surface_cells_of_wire_and_partner": [17, 6], "angle_between_their_shortest_lattice_vectors_deg": 4.7, "wire_strain_percent": 0, "partner_principal_strains_percent": [-0.9, -4.3], "wire_thickness_A": 12.6, "partner_thickness_A": 11.2, "wire_atoms_in_a_full_layer": 17, "wire_atoms_added_at_the_interface": -1, "wires_outer_layers": [{"atoms": 16, "spacing_from_the_partners_first_layer_A": 1.59}], "pairs_across_the_interface": {"Mo-O": {"shortest_A": 2.06, "within_2.64_A": {"pairs_per_nm2": 23.5, "mean_A": 2.2}}, "Mo-Si": {"shortest_A": 2.78, "within_3.18_A": {"pairs_per_nm2": 8.4, "mean_A": 3.01}}}, "parted_face": "The faces keep the interface's own arrangement or number of atoms, so they aren't both perfect.", "work_of_adhesion_against_a_perfect_face_J_m2": 6.02, "work_of_parting_one_layer_within_the_wire_J_m2": 5.9, "bonds_that_the_partners_bare_face_formed_A": {"O-O": [1.44, 1.45, 1.61, 1.62]}, "partner": "Every layer of it has distorted, by 0.21 to 0.85 Å.", "found_by": "learned potentials' searches over translations and the number of the wire's atoms, with the lowest forms relaxed in r²SCAN. The orientation and termination were chosen, and the interface was kept sharp."}, "in_the_perfect_crystal": [{"form": "in place of Mo", "r²SCAN": {"site_without_the_guest": {"neighbours": "14 Mo at a mean 2.91 Å", "Voronoi_volume_A3": 15.6}, "guest_to_neighbours_A": {"Mo": [2.8, 2.8, 2.81, 2.81, 2.81, 2.81, 2.81, 2.81, 3.13, 3.13, 3.13, 3.13, 3.13, 3.13]}, "guest_Voronoi_volume_A3": 16.5, "largest_move_of_the_host_A": 0.08, "guest_Bader_charge_e": -0.07}}], "at_the_interface": [{"form": "interstitial, 0.8 Å from the plane", "such_places_per_nm2": 0.84, "r²SCAN": {"nearest_site_of_the_clean_cell_A": 2.6, "guest_to_neighbours_A": {"Mo": [2.76, 2.77, 2.79, 2.8, 2.9, 2.9, 3.01, 3.01, 3.11, 3.14], "O": [3.14, 3.18, 3.2, 3.2, 3.21, 3.21, 3.33], "Si": [3.45, 3.76]}, "guest_Voronoi_volume_A3": 17.6, "largest_move_of_the_host_A": 0.28, "guest_Bader_charge_e": 0.12, "segregation_energy_eV": -0.88}}, {"form": "in place of Mo, 0.6 Å from the plane", "such_places_per_nm2": 0.84, "r²SCAN": {"site_without_the_guest": {"neighbours": "2 O at a mean 2.24 Å and 6 Mo at a mean 2.77 Å", "Voronoi_volume_A3": 15.3}, "guest_to_neighbours_A": {"O": [2.29, 2.4], "Mo": [2.76, 2.84, 2.96, 2.97, 2.99, 3.07, 3.19, 3.26, 3.39]}, "guest_Voronoi_volume_A3": 18.1, "largest_move_of_the_host_A": 0.37, "guest_Bader_charge_e": 0.54, "segregation_energy_eV": -0.71}}, {"form": "in place of Mo, 0.6 Å from the plane", "such_places_per_nm2": 0.84, "r²SCAN": {"site_without_the_guest": {"neighbours": "2 O at a mean 2.26 Å and 6 Mo at a mean 2.76 Å", "Voronoi_volume_A3": 15.3}, "guest_to_neighbours_A": {"O": [2.32, 2.32], "Mo": [2.75, 2.82, 2.98, 2.98, 2.99, 3.05, 3.23, 3.29, 3.35]}, "guest_Voronoi_volume_A3": 17.7, "largest_move_of_the_host_A": 0.33, "guest_Bader_charge_e": 0.57, "segregation_energy_eV": -0.68}}, {"form": "in place of Mo, 0.9 Å from the plane", "such_places_per_nm2": 0.84, "r²SCAN": {"site_without_the_guest": {"neighbours": "1 O at a mean 2.09 Å and 10 Mo at a mean 2.84 Å", "Voronoi_volume_A3": 15.6}, "guest_to_neighbours_A": {"O": [2.27], "Mo": [2.73, 2.75, 2.82, 2.88, 2.97, 3.02, 3.08, 3.09, 3.18, 3.2], "Si": [3.04]}, "guest_Voronoi_volume_A3": 18.1, "largest_move_of_the_host_A": 0.37, "guest_Bader_charge_e": 0.3, "segregation_energy_eV": -0.62}}, {"form": "in place of Mo, 0.9 Å from the plane", "such_places_per_nm2": 0.84, "r²SCAN": {"site_without_the_guest": {"neighbours": "1 O at a mean 2.12 Å and 10 Mo at a mean 2.86 Å", "Voronoi_volume_A3": 15.0}, "guest_to_neighbours_A": {"O": [2.21], "Mo": [2.75, 2.77, 2.79, 2.81, 2.92, 2.96, 3.08, 3.1, 3.22, 3.24], "Si": [2.98]}, "guest_Voronoi_volume_A3": 16.6, "largest_move_of_the_host_A": 0.22, "guest_Bader_charge_e": 0.41, "segregation_energy_eV": -0.61}}, {"form": "in place of Mo, 2.9 Å from the plane (the roomiest site)", "such_places_per_nm2": 0.84, "r²SCAN": {"site_without_the_guest": {"neighbours": "13 Mo at a mean 2.93 Å", "Voronoi_volume_A3": 17.5}, "guest_to_neighbours_A": {"Mo": [2.77, 2.79, 2.8, 2.84, 2.87, 2.94, 2.98, 3.01, 3.08, 3.12, 3.29, 3.35, 3.37]}, "guest_Voronoi_volume_A3": 19.6, "largest_move_of_the_host_A": 0.35, "guest_Bader_charge_e": -0.02, "segregation_energy_eV": -0.41}}, {"form": "in place of Mo, 0.7 Å from the plane (the tightest site)", "such_places_per_nm2": 0.84, "r²SCAN": {"site_without_the_guest": {"neighbours": "3 O at a mean 2.34 Å, 7 Mo at a mean 2.78 Å and 1 Si at a mean 2.90 Å", "Voronoi_volume_A3": 14.2}, "guest_to_neighbours_A": {"O": [2.29, 2.53, 2.79], "Mo": [2.76, 2.77, 2.78, 2.83, 2.85, 3.02, 3.11, 3.14, 3.21], "Si": [2.96]}, "guest_Voronoi_volume_A3": 16.4, "largest_move_of_the_host_A": 0.51, "guest_Bader_charge_e": 0.5, "segregation_energy_eV": -0.19}}], "lowest_form": {"segregation_energy_eV": {"r²SCAN": -0.88, "PBEsol": -1.04, "RPBE": -0.69}, "agreement": "The methods agree on the sign. In r²SCAN, PBEsol and RPBE the interface binds the guest. They span 0.35 eV, or 34% of the largest."}, "cohesion": {"method": "The cell is parted between its two materials by 13 Å of vacuum, with a dipole correction, and relaxed. The change in the work of separation is the guest's energy on the faces less that in its lowest form at the interface (Rice and Wang's measure), so a positive one strengthens it and a negative one embrittles it. This is ideal brittle parting, with no plasticity, and it matters only as far as the guest gathers there. r²SCAN relaxed 1 of the potential's forms on the faces. The two materials stay joined at the cell's second interface.", "lab_check": "This sort missed its lab check, of the sign of a guest's effect on adhesion. With the guest in the lowest form that counted on either face, r²SCAN (in some cases r²SCAN+rVV10) had the right sign in 12 of 13 cases where it lowers a measured adhesion, and in 6 of 11 where it raises one (3 of 11 before we found values on oxides' faces unsound, and stopped counting them). With the guest kept on the wire's face those were 9 of 13 and 9 of 11. Most of the measurements are loose, and a bare face can be far more reactive than a real one.", "doubts": ["The bare oxygen-rich face is far more reactive than a real one, and the lowest way of pairing its oxygens wasn't searched for.", "Some of these results are doubtful; see the notes after them."], "with_the_guest_on_the_face_of_the_wire": {"form": "added, 0.6 Å beyond the outermost plane of the face of Mo", "r²SCAN": {"guest_to_neighbours_A": {"Mo": [2.9, 2.9, 2.9, 2.9, 3.13, 3.13, 3.14, 3.14, 3.46, 3.47]}, "largest_move_of_the_host_A": 0.12, "guest_Bader_charge_e": -0.11, "change_in_work_function_eV": 0.11, "segregation_energy_eV": -3.77}, "change_in_work_of_separation_eV_per_guest": {"r²SCAN": -2.9, "PBEsol": -2.74, "RPBE": -2.89}, "at_this_coverage": {"r²SCAN": {"J_m2": -0.39, "percent_of_the_clean_work": -6.4}}, "agreement": "The methods agree on the sign. In r²SCAN, PBEsol and RPBE it lowers the work of this parting, which may not be the easiest. They span 0.16 eV, or 6% of the largest."}, "with_the_guest_on_the_face_of_the_other_material": "No value is given. That parting may be the easier one.", "notes_on_the_results": {"doubts": ["In r²SCAN, PBEsol and RPBE, on the faces, the cell without the guest is magnetic, and the guest can change its moments.", "The clean Mo parts more easily within itself, so this isn't where the joint would break, and its own atoms may also gain by staying on the other face.", "So its faces are metastable, and the value of a guest that disturbs them is unsure by up to about 4.3 eV."]}}, "structure": {"about": "The lowest form at the interface, relaxed in r²SCAN, in Å, from the guest outwards. The interface is normal to z.", "cell": [[-5.457, 7.718, 0.0], [-11.824, -5.145, 0.0], [0.071, -0.825, 23.797]], "atoms": "In 0.00 0.00 0.00; Mo 0.94 1.33 -2.23; Mo -0.92 -1.35 -2.24; Mo -0.96 2.63 0.00; Mo 0.99 -2.62 -0.05; Mo 2.89 0.02 0.15; Mo -2.90 -0.04 0.14; Mo -1.63 -2.52 0.10; Mo 1.66 2.51 0.14; Mo -1.83 1.25 -2.18; O 2.28 1.18 1.81; Mo 1.85 -1.28 -2.20; O -2.33 -1.24 1.77; O 0.04 -2.63 1.81; O -2.31 1.63 1.49; O 2.32 -1.64 1.48; O -0.52 0.42 3.14; O -0.08 2.72 1.91; Si -1.16 1.83 2.69; Si 1.33 -2.24 2.70; O 0.97 -1.40 4.03; Mo 3.61 1.30 -2.20; Mo -3.59 -1.34 -2.22; Mo 0.01 3.84 -2.23; Mo 0.01 -0.01 -4.45; Mo -3.66 2.55 0.04; Mo 0.01 -3.88 -2.23; Mo 3.68 -2.57 0.05; Si -0.04 -0.24 4.53; Si -3.06 -2.42 2.61; Si 3.16 2.27 2.65; O 3.48 3.34 1.44; O -1.79 2.36 4.08; O -3.43 -3.44 1.37; Mo 0.93 5.00 -0.17; Mo -0.91 -5.01 -0.17; Mo -4.53 1.28 -2.17; Mo -2.72 3.84 -2.19; Mo 4.55 -1.31 -2.15; O -2.03 -3.15 3.60; Mo -2.73 -0.01 -4.43; Mo -0.91 2.55 -4.45; Mo 2.75 -0.03 -4.43; Mo 0.93 -2.58 -4.44; Mo 2.76 3.86 -2.19; Mo 4.59 2.52 -0.14; Mo -4.57 -2.57 -0.16; Mo -2.74 -3.90 -2.20; O 2.22 -3.46 3.26; O 2.29 2.95 3.81; Mo -5.36 -0.18 -0.05; Mo 5.37 0.14 0.01; Mo 1.83 2.56 -4.43; Mo -1.80 -2.60 -4.43; O 0.77 0.77 5.50; O -1.29 -0.75 5.41; O -4.68 0.61 3.39; O 4.47 1.64 3.36; O -4.33 -1.97 3.49; O 5.21 -2.36 1.55; O -5.19 2.43 1.56; O 4.95 -0.91 3.72; Mo -3.62 2.55 -4.42; Mo 3.64 -2.59 -4.43; O 3.33 0.35 5.35; Mo 3.65 5.28 0.14; Si -2.78 3.51 4.61; Mo -3.67 -5.34 0.15; Si 4.66 0.49 4.49; Si -4.78 -0.68 4.36; Si -5.85 1.34 2.56; Si 1.93 4.34 4.54; Si -2.00 -4.51 4.47; O 1.72 5.48 3.41; Si 6.01 -1.43 2.62; Si 2.12 0.62 6.38; O -6.58 0.22 1.61; O 0.57 4.12 5.36; Mo 0.92 1.25 -6.64; Mo 0.91 5.13 -4.42; O 6.62 -0.22 1.71; Mo -0.91 -1.30 -6.66; O -3.87 -0.38 5.63; Mo -4.54 -2.59 -4.44; Mo 4.55 2.55 -4.45; Mo -0.90 -5.16 -4.43; Mo 6.39 1.24 -2.21; Mo -6.38 -1.28 -2.22; Si -2.47 -0.28 6.42; O -1.43 -5.72 3.59; Mo -1.81 1.28 -6.64; Mo 1.84 -1.31 -6.65; Mo -5.45 -0.01 -4.43; Mo 5.46 -0.02 -4.44; O -1.12 -4.19 5.78; O -4.08 2.89 5.33; O 3.47 -3.27 5.66; O -2.28 1.23 6.97; O 0.85 -2.83 6.93; Mo 0.01 3.84 -6.66; Mo 3.63 1.28 -6.65; Mo -3.64 -1.31 -6.65; Mo 0.01 -3.89 -6.64; Mo 3.64 5.13 -4.43; Mo -7.29 1.28 -2.17; O 2.05 -0.60 7.41; Mo -3.63 -5.17 -4.43; Mo 7.29 -1.32 -2.17; Si 0.35 -4.26 6.44; O -3.48 -4.93 4.92; Si -0.58 4.34 6.45; O 2.35 1.96 7.24; O 3.10 4.74 5.57; O -6.29 -0.90 4.87; O 5.88 0.82 5.48; O -0.59 3.12 7.50; Mo -4.55 1.26 -6.65; Mo -2.72 3.85 -6.66; Mo -2.73 -3.88 -6.65; Mo 2.72 3.85 -6.68; Mo 4.57 -1.31 -6.66; O -2.57 -1.24 7.70; Si 1.50 -1.94 8.10; Si -1.45 1.93 8.16; O -4.05 -3.22 6.84; Mo -0.01 -0.02 -8.86; Si -4.50 -4.59 6.12; O -0.51 0.82 8.83; O 4.66 3.10 7.04; O 5.13 -2.00 7.26; Si -3.43 -2.53 8.15; Si 3.68 2.36 8.09; Mo -0.86 2.54 -8.89; Mo -2.70 -0.02 -8.89; Mo 2.74 -0.04 -8.89; Mo -6.37 -1.31 -6.67; Mo 6.38 1.25 -6.67; O 0.33 -1.63 9.16; Mo 0.88 -2.58 -8.91; Mo -1.79 -2.59 -8.83; Mo 1.80 2.57 -8.87; Si -7.25 -0.70 6.14; O -5.18 2.50 7.73; O 2.72 -2.64 8.91; O 4.27 1.01 8.74; O -2.36 -3.49 8.86; O -6.81 0.56 7.06; Mo -3.61 2.56 -8.85; Si -0.07 -0.27 9.93; Mo -7.28 1.26 -6.67; O -2.39 2.55 9.32; Mo 7.30 -1.31 -6.68; Mo 3.67 -2.60 -8.92; O 1.62 4.89 8.79; Mo 4.57 2.52 -8.87; O 7.36 -0.67 7.17; Mo -4.57 -2.58 -8.91; Si -6.06 1.28 8.29; O -5.02 0.33 9.04; Mo 0.88 5.15 -8.97; Mo 5.44 0.02 -8.87; Mo -5.48 0.00 -8.91; Si 6.39 -1.52 8.15; O 3.47 3.33 9.34; O -4.63 -2.20 9.18; O 1.18 0.34 10.74; Mo -3.62 -5.18 -8.90; Mo 3.67 5.12 -8.96; O -1.22 -0.69 11.02; Si 3.04 -3.72 10.06; Si 2.36 4.24 10.06; Mo 1.71 -1.36 -10.97; Si 4.94 0.34 10.05; Mo 0.96 1.20 -11.10; O -1.68 -5.92 9.37; O 6.06 -0.62 9.42; Mo -1.77 1.28 -11.03; Si -2.21 -4.55 10.05; Mo -6.38 2.56 -8.91; Si -5.00 -0.90 10.08; Mo -0.98 -1.29 -11.18; Mo 3.53 1.24 -10.96; Mo -3.61 -1.23 -10.94; O 1.54 3.25 11.07; O 4.00 -0.59 11.02; Mo 0.03 -3.97 -11.08; Mo -2.70 3.76 -10.94; O -3.87 -0.72 11.22; Mo 2.71 3.67 -11.01; Mo -0.04 3.95 -11.25; O -1.15 -3.97 11.20; Mo -2.67 -3.77 -11.01; Mo -4.56 1.35 -10.96; O 1.88 -3.72 11.24; O 4.43 -3.44 10.89; Mo 4.61 -1.27 -11.28; O -3.54 -4.75 10.94; O 5.62 1.41 11.07; O 3.00 5.33 11.10; O -6.38 -0.96 10.93; Mo 5.29 3.75 -11.22; Mo 6.54 1.29 -11.12; Mo 7.19 -1.15 -11.01; Mo -7.28 1.11 -11.25"}, "run_times": ["relaxations with the learned potential PET-MAD, which propose the guest's sites, 3 runs (128 to 203 atoms): 96 to 922 s each on 16 vCPUs (AMD EPYC, Intel Xeon).", "r²SCAN relaxation, 4 runs (128 to 129 atoms): 162 to 767 s each on 8 vCPUs (AMD EPYC, Intel Xeon).", "r²SCAN single point, with a search for lower electronic states, in the DFT code, 2 runs (128 to 203 atoms): 38 to 187 s each on one H200.", "r²SCAN single point, with a search for lower electronic states, in the DFT code, 2 runs (128 to 203 atoms): 770 to 1,086 s each on 16 vCPUs (AMD EPYC, Intel Xeon).", "PBEsol stresses of the perfect crystal, for its lattice, in the DFT code (1 atoms): 5 s on 16 vCPUs (AMD EPYC).", "PBEsol single point, with a search for lower electronic states, in the DFT code, 4 runs (128 to 204 atoms): 28 to 119 s each on one H100.", "PBEsol single point, with a search for lower electronic states, in the DFT code (128 atoms): 36 s on one H200.", "RPBE stresses of the perfect crystal, for its lattice, in the DFT code (1 atoms): 4 s on 16 vCPUs (AMD EPYC).", "RPBE single point, with a search for lower electronic states, in the DFT code, 2 runs (128 to 204 atoms): 19 to 147 s each on one H100.", "RPBE single point, with a search for lower electronic states, in the DFT code, 3 runs (128 to 203 atoms): 29 to 124 s each on one H200.", "r²SCAN relaxation, 2 runs (203 atoms): 14 to 48 s each on one H200.", "r²SCAN relaxation, 11 runs (203 to 204 atoms): 326 to 750 s each on 16 vCPUs (AMD EPYC, AMD EPYC 9755, Intel Xeon, Intel Xeon 6975P-C).", "r²SCAN single point, with a search for lower electronic states, in the DFT code, 7 runs (203 to 204 atoms): 53 to 209 s each on one H100.", "r²SCAN single point, with a search for lower electronic states, in the DFT code (204 atoms): 1,196 s on 32 vCPUs (Intel Xeon).", "r²SCAN single point, with a search for lower electronic states, in the DFT code, in which at least one calculation stopped for want of memory, 5 runs: 152 to 199 s each on 16 vCPUs (AMD EPYC, Intel Xeon).", "PBEsol single point, with a search for lower electronic states, in the DFT code (204 atoms): 769 s on 16 vCPUs (AMD EPYC).", "RPBE single point, with a search for lower electronic states, in the DFT code (204 atoms): 1,849 s on 16 vCPUs (Intel Xeon).", "r²SCAN relaxation (204 atoms): 49 s on one H100.", "r²SCAN relaxation, in which at least one calculation stopped for want of memory: 528 s on 16 vCPUs (AMD EPYC).", "r²SCAN relaxation (203 atoms): 901 s on 32 vCPUs (AMD EPYC)."]}